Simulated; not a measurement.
{"formula": "Pb3(B3O7)(NO3)", "space_group": "Pnma", "property": "a calculation that gave no result", "of": "a U for most anions' p and metals' d shells, and the gap", "method": {"name": "ACBN0, starting from the crystal as relaxed in r²SCAN", "program": "Octopus 16.4", "in_general": "ACBN0 gives most anions' p shells and most metals' filled or filling d shells a U, from their Hartree–Fock energy, self-consistently in PBEsol without spin–orbit coupling. Its orbitals aren't orthogonalised, which can change gaps by 1 eV. A magnet starts from its ground state's order, and its orbitals' states aren't searched. On 67 crystals, four magnetic, our tests missed measured gaps by 0.5 eV on average, and by up to 2.4. Our own scripts read the gaps from them."}, "notes": ["Its times may leave out other runs that it had begun."], "structure": {"cell": {"a": 10.392, "b": 7.987, "c": 11.162}, "sites": [["Pb", "4c", 0.2248, 0.25, 0.0387], ["Pb", "8d", 0.0802, 0.5206, 0.768], ["B", "4c", 0.1581, 0.25, 0.3046], ["B", "8d", 0.1243, 0.0982, 0.4969], ["N", "4c", 0.3863, 0.25, 0.5866], ["O", "4c", 0.0512, 0.25, 0.218], ["O", "4c", 0.1055, 0.25, 0.5559], ["O", "4c", 0.2801, 0.25, 0.2377], ["O", "4c", 0.3712, 0.25, 0.6977], ["O", "8d", 0.1038, 0.6137, 0.0308], ["O", "8d", 0.1216, 0.5448, 0.5628], ["O", "8d", 0.1519, 0.0958, 0.3772]], "relaxed_in": "r²SCAN", "starting_structure": "a measured one from the Crystallography Open Database"}, "notes_on_the_results": {"notes": ["The calculation was stopped at our limit on time or memory, which doesn't show that ACBN0 fails here."]}, "run_times": {"this_calculation": ["Octopus, PBEsol ACBN0 self-consistent DFT+U ground state, unfinished (68 atoms, 2×2×2 k-mesh, 48×62×66 real-space grid): 5.8 h on 32 vCPUs (Intel Xeon)."]}}